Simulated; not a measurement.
{"property": "core-level binding energies and their shifts (XPS)", "surface": "AlN(10-10), with one F on each top Al and one H on each top N", "species": "HfCl4 (hafnium tetrachloride), adsorbed whole. Its Hf is bonded to 2 F of the surface. It accepts 4 hydrogen bonds.", "structure_from": "r²SCAN+rVV10 in our DFT code relaxed it, after a search with a learned potential. It's the lowest structure found in which the adsorbate stays whole, and its reactions, which may lead lower, weren't searched for. In that functional it lies at -1.39 eV from the clean slab and the free adsorbate.", "series": ["Core levels after adsorption of the compounds MCl4 on AlN(10-10), with one F on each top Al and one H on each top N, changing the central atom M", "Core levels after adsorption of HfCl4 on AlN(10-10), changing how the surface is ended"], "slab": "The slab was cut from the bulk crystal, with 4 bilayers and the same ending on its back. That and the lowest 2 bilayers are held. The best arrangements from annealing with the learned potential PET-MAD-S were at most 0.01 eV lower in DFT. Here its cell has 48 Al, 48 N, 12 F, 12 H, Hf and 4 Cl in all, on 0.93 nm², which makes 1.08 of the added species per nm².", "definition": "A binding energy is the energy that takes one electron out of that atom's core shell, with the other electrons relaxed and the nuclei held, as in the main line of an X-ray photoelectron spectrum (XPS). It counts from the clean face's vacuum level, with the substrate's own lines held where they are on the clean face, as spectra are aligned in practice. A measured spectrum counts from the sample's Fermi level, and so lies several eV lower, so it's the distances between the lines here, the substrate's included, that compare with one. A shift is this line less the other, so that a positive one is a higher binding energy. Its initial-state part is the change in the depth of the shell's Kohn–Sham level without a hole, and its final-state part is the rest, which is negative where the hole is better screened. Satellites, multiplets and vibrations are left out.", "method": "Plane-wave PAW DFT in VASP 6.6.1, in r²SCAN, HSE06 and PBEsol, all on that one structure, with a cutoff of 450 eV, real-space projectors, Gaussian smearing of 0.05 eV, the Γ point, and the Coulomb kernel cut off across the vacuum. The PAW files are Al_GW, N_GW, F, H, Hf_sv_GW and Cl_GW. Each energy is the difference of two self-consistent total energies, with and without the hole (ΔSCF). The hole is spherical and has no spin, and the rest of the core is frozen. The runs have no spin. The electron leaves the slab. Our own classical correction turns the thin slab, with a hole in every cell, into a thick solid with one hole. It treats the hole as a charge in a layered dielectric (after Komsa and Pasquarello, Phys. Rev. Lett. 110, 095505, 2013), whose permittivity is the slab's own answer to a field in r²SCAN. With a hole the bands' fillings are held, with few or no empty bands, so VASP's warnings of too few bands and of their order are expected. The energy is minimised until a step gains under 3 meV, or for at most 16 steps (twice, if those still gain over 30), in PBEsol from the ground state's orbitals, and then in each other functional from the last one's. That aims at the state which grows out of the ground state, though where the hole pulls an empty level down, electrons can drift into it. Charges are Bader's, from critic2, and count the hole's own. They're only a rough guide to a shift, since a hole makes its atom's basin swell, and the border between two atoms of one element moves easily. So a species' gain of Bader electrons overstates what the hole draws from the slab, most of all where its atom is bonded to the surface. A bond here is a distance within about 0.4 Å of the sum of two covalent radii.", "scale": "The calculation gives only differences, so each functional is made to match one measured line of each element, which no shift depends on: Hf 4f7/2 at 14.2 eV from the Fermi level in hafnium (as given by the X-Ray Data Booklet), with HSE06 made to match r²SCAN on HfCl4 gas instead; Cl 2p3/2 at 207.39 eV in HCl gas (as given by Beach, 1985); F 1s at 694.31 eV in HF gas (as given by Beach, 1985); Al 2p3/2 at 72.7 eV from the Fermi level in aluminium (as given by Preobrajenski et al., 2021), with HSE06 made to match r²SCAN on AlCl3 gas instead; N 1s at 405.52 eV in NH3 gas (as given by Jana and Herbert, 2023). ", "known_errors": "Our lab check was on OH, water and small molecules on oxides, half of them on TiO₂. r²SCAN missed 14 measured shifts between two lines of one element in one sample by 0.30 eV on average, or 11% of their mean size (HSE06 by 0.31 eV and PBEsol by 0.29 eV), and by 1.1 at most, and had the right sign in 14 of the 14 of 0.2 eV or more. It missed 4 distances between lines of unlike elements by 0.34 eV on average, or 0.16% (HSE06 by 0.26 eV and PBEsol by 0.53 eV), and by 0.5 at most. That met our own marks. It had no case like this one, with such a species on this sort of substrate, so these values' errors may be larger. A transition metal's own line in a compound is less sure: r²SCAN missed 6 measured shifts of Ti, Cr, Fe and Co between gases by 0.45 eV on average, or 18% (HSE06 by 0.30 eV). The scale of Hf and Al is set in a metallic crystal, and carries over to other materials less well. On such scales r²SCAN's binding energies of gases were off from measurements by -0.1 to +0.1 eV for Sn, -1.2 to -0.3 eV for Ti, -1.1 to -0.3 eV for Cr, +0.3 to +0.4 eV for Fe and +0.2 to +0.9 eV for Co (at most 0.3%), and no other element was tested. A distance between such a line and another element's has that error too, and shifts between like compounds should be surer. On the molecules by which we chose the PAW files, r²SCAN's shifts differed on average from those of all-electron PySCF, whose whole core relaxes, by 0.04 eV for Hf (2%; 3 molecules; 0.25 eV in the final-state part alone), 0.09 eV for Cl (3%; 7 molecules; 0.03 eV in the final-state part alone), 0.03 eV for F (3%; 8 molecules; 0.01 eV in the final-state part alone), 0.15 eV for Al (6%; 6 molecules; 0.09 eV in the final-state part alone) and 0.04 eV for N (1%; 8 molecules; 0.02 eV in the final-state part alone). In tests on a few insulators and semiconductors, a line moved by 0.03 eV on average and 0.16 at most with the holes twice as far apart, at the same coverage (21 holes, in PBEsol); by 0.03 eV on average and 0.10 at most with a thicker slab (9 holes, in PBEsol); by 0.01 eV on average and 0.08 at most with a finer k-mesh (15 holes, in PBEsol); by 0.03 eV on average and 0.13 at most with a cutoff of 600 eV and exact projectors (9 holes, in r²SCAN). Between our thin slabs of one compound, the distance of the substrate's own lines from each other varies by up to about 0.4 eV (0.7 in SrTiO₃). No shift of a surface species from a free molecule was checked against measurements, and such a one also has the error of the face's vacuum level. The lines are for this coverage, and include the field of the species in the other cells. In three PBEsol tests outside metals, a quarter of the coverage moved a line by 0.14 to 0.37 eV, or 14 to 27% of the species' change to the vacuum level. A line also depends on its structure: bonds 0.02 Å shorter moved one molecule's Hf 4f by 0.22 eV.", "substrate": {"about": "Its own lines are of a hole on one atom near the clean slab's middle, which is only 6 Å under its outermost atoms, moved by their initial-state shifts to the mean of that element's atoms there.", "binding_energy_eV": {"Al 2p3/2": {"r²SCAN": 80.05, "HSE06": 80.03, "PBEsol": 79.81}, "N 1s": {"r²SCAN": 403.44, "HSE06": 403.57, "PBEsol": 403.5}}, "electronic_permittivity_in_the_slab's_middle_in_r²SCAN": 4.1, "change_of_the_vacuum_level_from_the_clean_face's_in_r²SCAN_eV": 0.85}, "lines": [{"line": "Hf 4f7/2", "atom": "Hf1", "which_is": "Hf in HfCl4, bonded to 4 Cl, and to 2 F of the surface", "atoms_like_it_with_itself": 1, "bond_lengths_ang": {"Cl": [2.3, 2.3, 2.41, 2.42], "surface F": [2.31, 2.31]}, "height_over_the_clean_face's_outermost_heavy_atom_ang": 1.9, "binding_energy_eV": {"r²SCAN": 23.1, "HSE06": 23.11, "PBEsol": 22.66}, "shifts": [{"from": "free HfCl4's Hf bonded to 4 Cl", "eV": {"r²SCAN": -1.17, "HSE06": -1.16, "PBEsol": -1.23}, "initial-state_part_in_r²SCAN_eV": -0.23, "final-state_part_in_r²SCAN_eV": -0.94}], "in_r²SCAN": {"bader_charge_without_and_with_the_hole_e": [2.44, 2.47], "species'_gain_of_bader_electrons_with_the_hole": 0.13, "correction_for_the_hole's_images_already_included_eV": 4.17}}, {"line": "Cl 2p3/2", "atom": "Cl2", "which_is": "Cl in HfCl4, bonded to Hf", "atoms_like_it_with_itself": 4, "bond_lengths_ang": {"Hf": [2.3]}, "height_over_the_clean_face's_outermost_heavy_atom_ang": 3.3, "binding_energy_eV": {"r²SCAN": 204.43, "HSE06": 204.44, "PBEsol": 204.44}, "shifts": [{"from": "free HfCl4's Cl bonded to Hf", "eV": {"r²SCAN": -1.7, "HSE06": -1.71, "PBEsol": -1.7}, "initial-state_part_in_r²SCAN_eV": -0.83, "final-state_part_in_r²SCAN_eV": -0.87}], "in_r²SCAN": {"bader_charge_without_and_with_the_hole_e": [-0.56, 0.13], "species'_gain_of_bader_electrons_with_the_hole": 0.1, "range_of_the_like_atoms'_initial-state_shifts_from_this_one_eV": [0.0, 0.11], "correction_for_the_hole's_images_already_included_eV": 4.29}}, {"line": "F 1s", "atom": "F3", "which_is": "surface F bonded to Al, and to Hf of the species", "atoms_like_it_with_itself": 2, "bond_lengths_ang": {"Al": [1.71], "species Hf": [2.31]}, "height_over_the_clean_face's_outermost_heavy_atom_ang": 0.0, "binding_energy_eV": {"r²SCAN": 692.39, "HSE06": 692.31, "PBEsol": 692.18}, "in_r²SCAN": {"bader_charge_without_and_with_the_hole_e": [-0.86, -0.06], "correction_for_the_hole's_images_already_included_eV": 3.85}}], "agreement_of_the_functionals": {"shifts_whose_sign_they_agree_on": 2, "shifts_whose_sign_they_disagree_on": 0, "their_mean_span": "0.04 eV, or 3% of the shifts' mean size"}, "clean_face's_top_atoms'_binding_energies_in_r²SCAN_eV": ["F bonded to Al, 0.0 Å deep: 691.27"], "structure": {"about": "In Å, with z along the outward normal. The atoms with lines are numbered, and the rest of the species and the slab's nearest atoms follow.", "cell_ang": [[10.556, 0.0, 0.0], [-4.685, 8.773, 0.0], [0.0, 0.0, 26.0]], "atoms": ["Hf1 0.00 0.00 0.00", "Cl2 -1.59 -0.87 1.42", "F3 1.24 0.67 -1.82", "Cl 1.61 0.83 1.41", "Cl 1.11 -2.08 -0.58", "Cl -1.11 2.07 -0.54", "Al 1.11 1.21 -3.44", "F -1.25 -0.66 -1.82", "H 2.39 -1.32 -2.48", "H -0.24 -2.72 -2.48", "H -2.63 1.71 -2.50", "H 0.03 3.13 -2.50", "N 0.02 -0.05 -4.33", "N 0.23 2.86 -3.47", "N 2.75 1.42 -4.31", "N 2.58 -1.53 -3.47", "F 4.06 2.08 -1.86", "N -0.17 -2.99 -3.47", "F -3.74 3.55 -1.87", "F -0.87 5.08 -1.87", "N -2.51 1.40 -3.47", "Al -1.62 -0.25 -3.44", "Al 0.91 -1.71 -4.31", "Al 3.64 -0.23 -4.30"]}, "run_times": ["the ground state of a slab in VASP, in PBEsol and then r²SCAN and then HSE06, with its answer to a field (125 atoms): 1,508 s on 16 vCPUs (AMD EPYC).", "a core hole of a slab in VASP, in PBEsol and then r²SCAN and then HSE06, 3 runs (125 atoms): 610 to 1,099 s each on 16 vCPUs (AMD EPYC, Intel Xeon)."]}